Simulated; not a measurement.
{"formula": "SrPaNbO6", "space_group": "P-31c", "property": "Bader charges", "method": {"name": "r²SCAN, with Bader's analysis of the density", "program": "our DFT code", "known_error": "In our tests on over 100 crystals, our DFT code's and VASP's mean charges of an element differed by 0.01 e in the median, and by about 0.3 e at most, in perchlorates, where our DFT code's match a calculation with all the electrons."}, "notes": ["A Bader charge is not an oxidation state: in a salt it's usually smaller, and in an alloy it also counts how the atoms share the space.", "Our own script averages the atoms' charges, and gives any maximum of the density on a bond between two like atoms of a non-metal or metalloid to those atoms.", "The values leave out spin–orbit coupling.", "The remaining notes are on the crystal's structure and ground state.", "Few compounds of Pa have been made, so a missing competing phase is likelier than usual.", "Where empty 5f levels set the gap, that in r²SCAN can be far narrower than a hybrid functional's, and we haven't tested it against measurement.", "With spin–orbit coupling a gap in r²SCAN is usually too narrow, so it needn't be nearer the real one than the gap without."], "values": {"mean_charges_e": {"Sr": 1.7, "Pa": 2.94, "Nb": 2.84, "O": -1.25}, "mean_basin_volumes_Å3": {"Sr": 18.1, "Pa": 16.3, "Nb": 9.1, "O": 16.3}}, "structure": {"cell": {"a": 5.652, "c": 10.201}, "sites": [["Sr", "2b", 0, 0, 0], ["Pa", "2c", "1/3", "2/3", 0.25], ["Nb", "2d", "2/3", "1/3", 0.25], ["O", "12i", 0.023, 0.3839, 0.6443]], "relaxed_in": "r²SCAN", "starting_structure": "a calculated one from the Alexandria database"}, "ground_state": {"method": "r²SCAN", "program": "our DFT code", "energy_above_hull_meV_per_atom": 99, "magnetic_order": "none"}, "run_times": {"this_property": ["Our DFT code, r²SCAN single point with Bader charges (18 atoms, 196 k-points): 47 s on 4 vCPUs (Intel Xeon)."]}}